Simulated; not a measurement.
{"material": "amorphous Mg₀.₅Nd₀.₅O₀.₉₁N₀.₂₃ on GaSb", "family": "amorphous insulators on silicon, germanium and other cubic channels", "design": {"channel": "GaSb", "host": "Mg", "guest": "Nd", "share": 0.5, "nitrogen": 0.2}, "what": "one periodic stack of amorphous Mg₀.₅Nd₀.₅O₀.₉₁N₀.₂₃ and GaSb(001), with two interfaces", "formula": "Ga48Mg39Nd39N21O78Sb40", "method": "A stack is periodic, with two abrupt interfaces on GaSb(001), and has no native oxide, interlayer, hydrogen or fixed charge. Both of the channel's faces end in Ga. The insulator has just enough extra anions to take the electrons of the faces' cut bonds. The insulator was melted and quenched between the faces by the learned potential PET-MAD, with every mass set to 25 u, under restraints that keep the channel whole, its back bonds free of anions, the anions apart and the film unpolarised. Then r²SCAN relaxed it for up to about eight steps at one k-point, with the channel's inner planes held, and lined up the two sides by the potentials at their atoms. The insulator's edges are medians over 6 cells of the glass alone, which PET-MAD quenched and r²SCAN relaxed. They are from PBE0 with 1/ε∞ of exact exchange, in one snapshot of PET-MAD's zero-point and 300 K vibrations. The channel's edges are HSE06's at r²SCAN's lattice, with the valence edge raised as spin–orbit coupling raises r²SCAN's. The code is our DFT code, but for the channel's lattice and spin–orbit shift and the glass's ε∞, which are VASP's.", "check_against_measurements": {"summary": "This method failed its check, against internal photoemission from one group on 12 channels and photoemission from seven groups on silicon. Between channels, a change in the insulator's conduction edge over the channel's valence edge was 0.68 eV off (root mean square), where 0.5 was allowed and predicting no change gives 0.70. A change of insulator was 0.69 eV off for electrons, against 0.64, and 0.87 for holes, against 0.92. Without silica, both were about twice as far off as predicting no change. Against internal photoemission, the conduction edges of insulators other than silica lay 0.5 eV too low on silicon, on average, and 0.5 eV too high on germanium. Barriers for holes were 0.7 eV too high on average, and Al₂O₃'s and HfO₂'s on silicon 0.9 to 2.3 eV too high. Nine of the alloy channels weren't compared, SiGe among them. The channel's gap, which the barrier for electrons subtracts, is unchecked, as are the density, the permittivity and the bonds.", "properties": {}}, "known_limit": "Where our DFT code holds a lanthanide's 4f shell in the core, it uses pslibrary's PAW files with an added f projector. That projector was set by agreement with VASP, so a repeat in VASP isn't wholly independent.", "caveats": ["The potential feels no long-range field, and it sets where the ions near the interface end up, and so the interface's dipole. Melting eight pairs again in r²SCAN moved their mean barriers by up to 0.7 eV, and the standard errors leave that out.", "A stack has a gap if r²SCAN gives it over 0.3 eV at its one k-point. The others are averaged in, and the mean is unsound if they are the majority.", "The learned potential treated Nd as La. DFT has Nd with its 4f shell in the core, so the edges leave out any 4f levels.", "By our own rule, a cell is partly crystallised if its cations' strongest Bragg peak is over half a perfect crystal's. Glassy ones have 0.15 to 0.4 of it, and some lie between.", "The hybrid's gaps of these glasses can miss those of real films by about 2 eV either way. Silica's is 9.9 eV against a measured 8.9 (Afanas'ev and Stesmans, 2000)."], "this_stack": {"electron_barrier_ev": 1.636, "hole_barrier_ev": 1.311, "r2scan_gap_at_one_k_point_ev": 0.024}, "mean_of_all_stacks": {"electron_barrier_ev": 1.509, "hole_barrier_ev": 1.439, "percent_with_a_gap": 60.0}, "partly_crystallised": false, "strongest_bragg_peak_of_the_cations": 0.15, "mean_atom_of_the_channel_faces": {"bonds_to_insulator_anions": 1.75, "bonds_to_insulator_cations": 0.375, "bonds_along_the_face": 0.125, "share_with_under_four_bonds": 0.125}, "largest_force_left_ev_angstrom": 0.129, "quench_ps": 13.8, "structure_from_learned_potential": {"lattice_angstrom": [[12.272, 0.0, 0.0], [0.0, 12.272, 0.0], [0.0, 0.0, 36.219]], "sites_fractional": [["Ga", 0.9375, 0.952, 0.4114], ["Ga", 0.2801, 0.2302, 0.4346], ["Ga", 0.9868, 0.4737, 0.4218], ["Ga", 0.2852, 0.7738, 0.4219], ["Ga", 0.4896, 0.9668, 0.4256], ["Ga", 0.8133, 0.2832, 0.4387], ["Ga", 0.5194, 0.5132, 0.4278], ["Ga", 0.8241, 0.7825, 0.4179], ["Sb", 0.1341, 0.3538, 0.3854], ["Sb", 0.3883, 0.1201, 0.3832], ["Sb", 0.1295, 0.8761, 0.3813], ["Sb", 0.379, 0.6179, 0.3819], ["Sb", 0.6389, 0.3713, 0.3882], ["Sb", 0.8678, 0.136, 0.3819], ["Sb", 0.6349, 0.8621, 0.3843], ["Sb", 0.8828, 0.615, 0.3769], ["Ga", 0.001, 0.2505, 0.3395], ["Ga", 0.254, 0.0054, 0.3399], ["Ga", 0.0056, 0.749, 0.3383], ["Ga", 0.2443, 0.4928, 0.3409], ["Ga", 0.5077, 0.2549, 0.3415], ["Ga", 0.7432, 0.0004, 0.3406], ["Ga", 0.5029, 0.7492, 0.3399], ["Ga", 0.7448, 0.4962, 0.3394], ["Sb", 0.125, 0.125, 0.2965], ["Sb", 0.375, 0.375, 0.2965], ["Sb", 0.125, 0.625, 0.2965], ["Sb", 0.375, 0.875, 0.2965], ["Sb", 0.625, 0.125, 0.2965], ["Sb", 0.875, 0.375, 0.2965], ["Sb", 0.625, 0.625, 0.2965], ["Sb", 0.875, 0.875, 0.2965], ["Ga", 0.0, 0.0, 0.2541], ["Ga", 0.25, 0.25, 0.2541], ["Ga", 0.0, 0.5, 0.2541], ["Ga", 0.25, 0.75, 0.2541], ["Ga", 0.5, 0.0, 0.2541], ["Ga", 0.75, 0.25, 0.2541], ["Ga", 0.5, 0.5, 0.2541], ["Ga", 0.75, 0.75, 0.2541], ["Sb", 0.125, 0.375, 0.2118], ["Sb", 0.375, 0.125, 0.2118], ["Sb", 0.125, 0.875, 0.2118], ["Sb", 0.375, 0.625, 0.2118], ["Sb", 0.625, 0.375, 0.2118], ["Sb", 0.875, 0.125, 0.2118], ["Sb", 0.625, 0.875, 0.2118], ["Sb", 0.875, 0.625, 0.2118], ["Ga", 0.0, 0.25, 0.1694], ["Ga", 0.25, 0.0, 0.1694], ["Ga", 0.0, 0.75, 0.1694], ["Ga", 0.25, 0.5, 0.1694], ["Ga", 0.5, 0.25, 0.1694], ["Ga", 0.75, 0.0, 0.1694], ["Ga", 0.5, 0.75, 0.1694], ["Ga", 0.75, 0.5, 0.1694], ["Sb", 0.125, 0.125, 0.1271], ["Sb", 0.375, 0.375, 0.1271], ["Sb", 0.125, 0.625, 0.1271], ["Sb", 0.375, 0.875, 0.1271], ["Sb", 0.625, 0.125, 0.1271], ["Sb", 0.875, 0.375, 0.1271], ["Sb", 0.625, 0.625, 0.1271], ["Sb", 0.875, 0.875, 0.1271], ["Ga", 0.9937, 0.0073, 0.0826], ["Ga", 0.2517, 0.2519, 0.0831], ["Ga", 0.9995, 0.4955, 0.0847], ["Ga", 0.2408, 0.7627, 0.0847], ["Ga", 0.4931, 0.0052, 0.0836], ["Ga", 0.7535, 0.2507, 0.0835], ["Ga", 0.4968, 0.5008, 0.0854], ["Ga", 0.7485, 0.7542, 0.085], ["Sb", 0.1293, 0.3797, 0.0394], ["Sb", 0.3759, 0.133, 0.0368], ["Sb", 0.1167, 0.8847, 0.0385], ["Sb", 0.368, 0.6337, 0.0449], ["Sb", 0.6271, 0.3823, 0.0433], ["Sb", 0.887, 0.1461, 0.036], ["Sb", 0.6324, 0.8928, 0.0418], ["Sb", 0.8682, 0.6192, 0.045], ["Ga", 0.0599, 0.2418, 0.986], ["Ga", 0.2245, 0.0323, 0.9925], ["Ga", 0.004, 0.7171, 0.0022], ["Ga", 0.2088, 0.5501, 0.0017], ["Ga", 0.5356, 0.2465, 0.9974], ["Ga", 0.7269, 0.0549, 0.9972], ["Ga", 0.5448, 0.715, 0.0165], ["Ga", 0.7264, 0.526, 0.999], ["Nd", 0.1844, 0.7263, 0.5797], ["O", 0.2396, 0.3379, 0.7859], ["O", 0.6047, 0.5445, 0.553], ["Nd", 0.5514, 0.5645, 0.8409], ["Nd", 0.9448, 0.902, 0.7698], ["O", 0.2386, 0.2185, 0.6717], ["O", 0.0257, 0.4903, 0.7413], ["Nd", 0.935, 0.1413, 0.7142], ["Nd", 0.6468, 0.1868, 0.7257], ["Mg", 0.128, 0.1522, 0.5485], ["Mg", 0.5517, 0.9447, 0.5117], ["O", 0.2484, 0.3697, 0.896], ["Nd", 0.5852, 0.8885, 0.7786], ["O", 0.7889, 0.9639, 0.96], ["Mg", 0.17, 0.4675, 0.93], ["O", 0.0394, 0.5836, 0.4548], ["N", 0.7185, 0.5191, 0.8157], ["Nd", 0.2134, 0.5273, 0.4765], ["N", 0.3016, 0.8441, 0.6076], ["Mg", 0.0172, 0.3354, 0.5162], ["Mg", 0.6354, 0.0978, 0.648], ["O", 0.7829, 0.0605, 0.7509], ["Mg", 0.2898, 0.0284, 0.5112], ["Nd", 0.0901, 0.2331, 0.6258], ["O", 0.5537, 0.0263, 0.4654], ["Mg", 0.6898, 0.8324, 0.6161], ["Mg", 0.214, 0.9096, 0.792], ["N", 0.9468, 0.9589, 0.6944], ["O", 0.2947, 0.5168, 0.9604], ["Nd", 0.0538, 0.8041, 0.4807], ["N", 0.2336, 0.5461, 0.6036], ["Mg", 0.3003, 0.8953, 0.7281], ["Mg", 0.5477, 0.6469, 0.5144], ["O", 0.0839, 0.4842, 0.5218], ["Nd", 0.8002, 0.6982, 0.8351], ["Mg", 0.9721, 0.5932, 0.7028], ["Mg", 0.7483, 0.5778, 0.5777], ["Mg", 0.1854, 0.4339, 0.5611], ["O", 0.971, 0.5878, 0.6003], ["Mg", 0.9848, 0.5406, 0.8677], ["O", 0.1173, 0.578, 0.8973], ["N", 0.0841, 0.8125, 0.8021], ["Nd", 0.1472, 0.1554, 0.7954], ["O", 0.4256, 0.6667, 0.9135], ["Nd", 0.4186, 0.2858, 0.8832], ["Mg", 0.3723, 0.7326, 0.7815], ["O", 0.3922, 0.8602, 0.4435], ["Nd", 0.4337, 0.3076, 0.7814], ["Mg", 0.8878, 0.0882, 0.4924], ["O", 0.5234, 0.7309, 0.8097], ["O", 0.7574, 0.9885, 0.6281], ["O", 0.1085, 0.8344, 0.9192], ["Nd", 0.8393, 0.3602, 0.6599], ["O", 0.2786, 0.6428, 0.8155], ["N", 0.3874, 0.9005, 0.7766], ["O", 0.2395, 0.0161, 0.8301], ["O", 0.6524, 0.2597, 0.6577], ["Mg", 0.9441, 0.0103, 0.6359], ["O", 0.4829, 0.1122, 0.6271], ["Nd", 0.7303, 0.3452, 0.8455], ["Mg", 0.0177, 0.9423, 0.5556], ["Nd", 0.4637, 0.0514, 0.9444], ["O", 0.3066, 0.9431, 0.9597], ["Mg", 0.7369, 0.6051, 0.6632], ["Mg", 0.6145, 0.1515, 0.4897], ["O", 0.0376, 0.3996, 0.6606], ["O", 0.8733, 0.2987, 0.8082], ["O", 0.0942, 0.3051, 0.5652], ["Nd", 0.2743, 0.7538, 0.9436], ["N", 0.1146, 0.645, 0.9763], ["O", 0.313, 0.8482, 0.8846], ["Mg", 0.5889, 0.1311, 0.8348], ["N", 0.8607, 0.9834, 0.5351], ["O", 0.3038, 0.3636, 0.4554], ["Nd", 0.141, 0.7371, 0.8556], ["Mg", 0.8861, 0.371, 0.9314], ["N", 0.2805, 0.7251, 0.7287], ["N", 0.0682, 0.0645, 0.5942], ["O", 0.9454, 0.6956, 0.8759], ["O", 0.7108, 0.7567, 0.664], ["Mg", 0.3939, 0.0181, 0.8173], ["O", 0.768, 0.198, 0.479], ["N", 0.6775, 0.6875, 0.8882], ["O", 0.9821, 0.7357, 0.7307], ["O", 0.2891, 0.1427, 0.5485], ["O", 0.1372, 0.963, 0.5137], ["O", 0.1766, 0.9992, 0.7499], ["O", 0.796, 0.2488, 0.9115], ["N", 0.9203, 0.1822, 0.6516], ["Nd", 0.227, 0.465, 0.8355], ["Mg", 0.9792, 0.5834, 0.5468], ["O", 0.3992, 0.9217, 0.5246], ["Nd", 0.2034, 0.0046, 0.8919], ["Nd", 0.7586, 0.907, 0.6963], ["Nd", 0.7161, 0.779, 0.9452], ["O", 0.1239, 0.1772, 0.8694], ["Mg", 0.8836, 0.5722, 0.4768], ["O", 0.9718, 0.0886, 0.8031], ["Mg", 0.9357, 0.7429, 0.5978], ["Nd", 0.1585, 0.3735, 0.714], ["O", 0.6043, 0.7949, 0.511], ["O", 0.7176, 0.4943, 0.6253], ["O", 0.6037, 0.4339, 0.8954], ["Mg", 0.371, 0.7925, 0.4947], ["Nd", 0.4159, 0.2809, 0.6633], ["O", 0.4736, 0.3585, 0.6055], ["Mg", 0.8161, 0.1457, 0.795], ["O", 0.3168, 0.4469, 0.5292], ["O", 0.4967, 0.3202, 0.9532], ["Nd", 0.2971, 0.6185, 0.6749], ["O", 0.975, 0.9899, 0.459], ["O", 0.0472, 0.3344, 0.9425], ["O", 0.3985, 0.6923, 0.5388], ["O", 0.5816, 0.9164, 0.9213], ["O", 0.8535, 0.733, 0.4658], ["Mg", 0.6332, 0.36, 0.612], ["O", 0.326, 0.1402, 0.9118], ["O", 0.0204, 0.1806, 0.5047], ["N", 0.0085, 0.7546, 0.539], ["N", 0.1278, 0.1199, 0.9633], ["Nd", 0.4811, 0.5198, 0.9476], ["Mg", 0.0195, 0.693, 0.926], ["N", 0.5323, 0.2811, 0.5097], ["N", 0.5159, 0.524, 0.4768], ["O", 0.9293, 0.0301, 0.9009], ["O", 0.3234, 0.4466, 0.6927], ["O", 0.1067, 0.2033, 0.7332], ["O", 0.4245, 0.4235, 0.8341], ["Nd", 0.6781, 0.3951, 0.5163], ["Nd", 0.7291, 0.0596, 0.9048], ["Mg", 0.1765, 0.2375, 0.917], ["Nd", 0.4178, 0.5226, 0.5751], ["O", 0.7113, 0.2935, 0.5704], ["O", 0.8314, 0.5561, 0.5281], ["O", 0.7711, 0.4629, 0.9554], ["O", 0.9146, 0.7646, 0.9608], ["Mg", 0.4213, 0.3834, 0.4917], ["O", 0.5764, 0.1781, 0.8907], ["Mg", 0.2001, 0.0939, 0.7051], ["Nd", 0.4619, 0.1883, 0.5624], ["Nd", 0.855, 0.44, 0.7623], ["O", 0.1104, 0.6209, 0.6763], ["N", 0.8895, 0.4046, 0.4568], ["Mg", 0.0993, 0.0742, 0.475], ["Nd", 0.0861, 0.8293, 0.6829], ["N", 0.6212, 0.6339, 0.9819], ["O", 0.2395, 0.7245, 0.4698], ["O", 0.2541, 0.9623, 0.6787], ["O", 0.425, 0.1747, 0.8258], ["Nd", 0.439, 0.9406, 0.6481], ["Nd", 0.9784, 0.9536, 0.9536], ["Mg", 0.1801, 0.9565, 0.6159], ["Nd", 0.7723, 0.104, 0.5723], ["N", 0.0447, 0.8466, 0.6203], ["Nd", 0.944, 0.181, 0.8645], ["O", 0.0621, 0.5519, 0.8215], ["O", 0.468, 0.2505, 0.7234], ["Nd", 0.7889, 0.8049, 0.5241], ["Nd", 0.1238, 0.6516, 0.7655], ["O", 0.7553, 0.1208, 0.8445], ["O", 0.8653, 0.4539, 0.885], ["O", 0.5409, 0.8594, 0.6044], ["O", 0.8156, 0.2995, 0.7228], ["Nd", 0.4964, 0.8105, 0.8747], ["Mg", 0.735, 0.5315, 0.9065], ["Mg", 0.6437, 0.2889, 0.9291], ["N", 0.626, 0.1424, 0.9719], ["O", 0.6132, 0.0696, 0.5396], ["Mg", 0.0833, 0.5288, 0.6316], ["O", 0.6281, 0.2387, 0.7938], ["O", 0.7732, 0.8286, 0.7888], ["N", 0.6015, 0.013, 0.6961], ["O", 0.2444, 0.119, 0.4654], ["Mg", 0.4258, 0.8296, 0.5693], ["O", 0.7791, 0.7367, 0.5855], ["O", 0.5461, 0.974, 0.8336], ["O", 0.8286, 0.5304, 0.6985]]}, "structure_after_r2scan": {"lattice_angstrom": [[12.272, 0.0, 0.0], [0.0, 12.272, 0.0], [0.0, 0.0, 36.219]], "sites_fractional": [["Ga", 0.9385, 0.9544, 0.413], ["Ga", 0.2719, 0.2361, 0.4356], ["Ga", 0.9803, 0.4701, 0.4233], ["Ga", 0.2782, 0.77, 0.4233], ["Ga", 0.4838, 0.9625, 0.428], ["Ga", 0.8014, 0.2826, 0.4391], ["Ga", 0.5176, 0.5164, 0.4288], ["Ga", 0.8268, 0.7847, 0.4199], ["Sb", 0.1283, 0.3538, 0.3855], ["Sb", 0.386, 0.1205, 0.3851], ["Sb", 0.1279, 0.877, 0.3821], ["Sb", 0.3773, 0.6191, 0.3822], ["Sb", 0.6337, 0.3716, 0.3885], ["Sb", 0.8647, 0.1354, 0.3825], ["Sb", 0.6327, 0.861, 0.3858], ["Sb", 0.8823, 0.6159, 0.3775], ["Ga", 0.9985, 0.2478, 0.3397], ["Ga", 0.2544, 0.0056, 0.3409], ["Ga", 0.0056, 0.7491, 0.3388], ["Ga", 0.2435, 0.4918, 0.3416], ["Ga", 0.5054, 0.2522, 0.342], ["Ga", 0.7413, 0.9988, 0.3413], ["Ga", 0.5031, 0.7497, 0.3405], ["Ga", 0.7443, 0.4955, 0.3402], ["Sb", 0.125, 0.125, 0.2965], ["Sb", 0.375, 0.375, 0.2965], ["Sb", 0.125, 0.625, 0.2965], ["Sb", 0.375, 0.875, 0.2965], ["Sb", 0.625, 0.125, 0.2965], ["Sb", 0.875, 0.375, 0.2965], ["Sb", 0.625, 0.625, 0.2965], ["Sb", 0.875, 0.875, 0.2965], ["Ga", 0.0, 0.0, 0.2541], ["Ga", 0.25, 0.25, 0.2541], ["Ga", 0.0, 0.5, 0.2541], ["Ga", 0.25, 0.75, 0.2541], ["Ga", 0.5, 0.0, 0.2541], ["Ga", 0.75, 0.25, 0.2541], ["Ga", 0.5, 0.5, 0.2541], ["Ga", 0.75, 0.75, 0.2541], ["Sb", 0.125, 0.375, 0.2118], ["Sb", 0.375, 0.125, 0.2118], ["Sb", 0.125, 0.875, 0.2118], ["Sb", 0.375, 0.625, 0.2118], ["Sb", 0.625, 0.375, 0.2118], ["Sb", 0.875, 0.125, 0.2118], ["Sb", 0.625, 0.875, 0.2118], ["Sb", 0.875, 0.625, 0.2118], ["Ga", 0.0, 0.25, 0.1694], ["Ga", 0.25, 0.0, 0.1694], ["Ga", 0.0, 0.75, 0.1694], ["Ga", 0.25, 0.5, 0.1694], ["Ga", 0.5, 0.25, 0.1694], ["Ga", 0.75, 0.0, 0.1694], ["Ga", 0.5, 0.75, 0.1694], ["Ga", 0.75, 0.5, 0.1694], ["Sb", 0.125, 0.125, 0.1271], ["Sb", 0.375, 0.375, 0.1271], ["Sb", 0.125, 0.625, 0.1271], ["Sb", 0.375, 0.875, 0.1271], ["Sb", 0.625, 0.125, 0.1271], ["Sb", 0.875, 0.375, 0.1271], ["Sb", 0.625, 0.625, 0.1271], ["Sb", 0.875, 0.875, 0.1271], ["Ga", 0.9935, 0.0077, 0.082], ["Ga", 0.2514, 0.252, 0.0824], ["Ga", 0.001, 0.4925, 0.084], ["Ga", 0.242, 0.7619, 0.0843], ["Ga", 0.492, 0.0043, 0.083], ["Ga", 0.754, 0.2508, 0.0836], ["Ga", 0.4969, 0.4998, 0.0856], ["Ga", 0.752, 0.7508, 0.0849], ["Sb", 0.1292, 0.3763, 0.0376], ["Sb", 0.3699, 0.1271, 0.0357], ["Sb", 0.115, 0.8819, 0.0384], ["Sb", 0.3683, 0.6303, 0.0443], ["Sb", 0.6219, 0.3767, 0.0435], ["Sb", 0.8836, 0.1444, 0.0355], ["Sb", 0.6325, 0.8886, 0.0423], ["Sb", 0.8698, 0.6154, 0.0436], ["Ga", 0.0609, 0.2286, 0.9849], ["Ga", 0.222, 0.0205, 0.9904], ["Ga", 0.0073, 0.7184, 0.0016], ["Ga", 0.2122, 0.5473, 0.9998], ["Ga", 0.5271, 0.2399, 0.9972], ["Ga", 0.7225, 0.048, 0.9981], ["Ga", 0.5465, 0.7111, 0.0157], ["Ga", 0.7246, 0.5172, 0.9999], ["Nd", 0.1711, 0.7177, 0.585], ["O", 0.2393, 0.3255, 0.785], ["O", 0.6006, 0.5358, 0.5557], ["Nd", 0.5623, 0.545, 0.8417], ["Nd", 0.9327, 0.8726, 0.7691], ["O", 0.2285, 0.217, 0.6712], ["O", 0.0245, 0.4763, 0.7448], ["Nd", 0.9258, 0.1258, 0.7236], ["Nd", 0.6255, 0.1737, 0.7216], ["Mg", 0.1278, 0.1485, 0.5534], ["Mg", 0.546, 0.9396, 0.5146], ["O", 0.2392, 0.3587, 0.8907], ["Nd", 0.5896, 0.8792, 0.7855], ["O", 0.7881, 0.962, 0.961], ["Mg", 0.1753, 0.4561, 0.9282], ["O", 0.0333, 0.5757, 0.4572], ["N", 0.7305, 0.5007, 0.8175], ["Nd", 0.2026, 0.5239, 0.4799], ["N", 0.2932, 0.8337, 0.6098], ["Mg", 0.0117, 0.3311, 0.5239], ["Mg", 0.6206, 0.0985, 0.6445], ["O", 0.7549, 0.0436, 0.7518], ["Mg", 0.2876, 0.0272, 0.5124], ["Nd", 0.0743, 0.2288, 0.6316], ["O", 0.5472, 0.0219, 0.4678], ["Mg", 0.6803, 0.8235, 0.6172], ["Mg", 0.2149, 0.899, 0.7899], ["N", 0.9424, 0.9458, 0.7021], ["O", 0.2972, 0.501, 0.96], ["Nd", 0.0525, 0.8079, 0.4836], ["N", 0.2335, 0.5414, 0.6065], ["Mg", 0.3149, 0.8926, 0.7281], ["Mg", 0.5493, 0.6444, 0.5171], ["O", 0.0784, 0.4787, 0.5258], ["Nd", 0.8009, 0.6822, 0.8393], ["Mg", 0.9705, 0.5731, 0.7048], ["Mg", 0.7427, 0.5738, 0.5795], ["Mg", 0.1827, 0.4293, 0.5648], ["O", 0.9827, 0.5966, 0.6011], ["Mg", 0.9929, 0.5324, 0.8696], ["O", 0.124, 0.5759, 0.8989], ["N", 0.0854, 0.8017, 0.8002], ["Nd", 0.16, 0.1436, 0.7937], ["O", 0.4272, 0.665, 0.9179], ["Nd", 0.4148, 0.2804, 0.8842], ["Mg", 0.3748, 0.722, 0.7831], ["O", 0.3857, 0.8555, 0.4449], ["Nd", 0.4328, 0.2922, 0.7832], ["Mg", 0.8823, 0.0885, 0.4947], ["O", 0.5277, 0.7158, 0.8161], ["O", 0.7493, 0.9846, 0.629], ["O", 0.1079, 0.8349, 0.9163], ["Nd", 0.8267, 0.3429, 0.6676], ["O", 0.2778, 0.6311, 0.8146], ["N", 0.3985, 0.8851, 0.7778], ["O", 0.2386, 0.0005, 0.83], ["O", 0.6475, 0.2548, 0.6585], ["Mg", 0.9418, 0.0067, 0.6417], ["O", 0.4688, 0.1182, 0.6254], ["Nd", 0.7542, 0.3356, 0.8532], ["Mg", 0.013, 0.942, 0.5567], ["Nd", 0.4654, 0.0481, 0.9416], ["O", 0.3091, 0.9366, 0.9575], ["Mg", 0.7407, 0.5972, 0.6666], ["Mg", 0.6065, 0.1503, 0.4913], ["O", 0.0267, 0.3956, 0.6639], ["O", 0.8678, 0.2738, 0.8079], ["O", 0.0899, 0.3004, 0.5718], ["Nd", 0.2735, 0.7525, 0.9415], ["N", 0.1223, 0.6504, 0.9762], ["O", 0.3119, 0.8333, 0.8825], ["Mg", 0.5763, 0.1228, 0.8384], ["N", 0.8533, 0.981, 0.5367], ["O", 0.2974, 0.371, 0.4556], ["Nd", 0.1437, 0.7271, 0.854], ["Mg", 0.888, 0.3566, 0.9329], ["N", 0.2703, 0.726, 0.7291], ["N", 0.0659, 0.0561, 0.5987], ["O", 0.9513, 0.6869, 0.8754], ["O", 0.7097, 0.7503, 0.6659], ["Mg", 0.3923, 0.0037, 0.818], ["O", 0.7613, 0.1961, 0.4795], ["N", 0.6789, 0.6776, 0.8908], ["O", 0.9778, 0.7163, 0.7322], ["O", 0.2869, 0.1427, 0.5491], ["O", 0.1335, 0.9644, 0.5149], ["O", 0.2195, 0.0131, 0.7519], ["O", 0.7888, 0.2436, 0.9129], ["N", 0.915, 0.1717, 0.6603], ["Nd", 0.2307, 0.4541, 0.8328], ["Mg", 0.9761, 0.5869, 0.5477], ["O", 0.3922, 0.9146, 0.5258], ["Nd", 0.2102, 0.995, 0.8913], ["Nd", 0.7444, 0.9138, 0.6929], ["Nd", 0.7157, 0.7771, 0.9457], ["O", 0.1068, 0.1546, 0.8671], ["Mg", 0.8763, 0.5704, 0.4778], ["O", 0.9863, 0.0553, 0.792], ["Mg", 0.9289, 0.7453, 0.5998], ["Nd", 0.153, 0.3633, 0.7163], ["O", 0.6084, 0.7925, 0.5137], ["O", 0.7236, 0.4872, 0.628], ["O", 0.604, 0.4274, 0.8962], ["Mg", 0.3634, 0.786, 0.4963], ["Nd", 0.401, 0.2873, 0.6633], ["O", 0.47, 0.3582, 0.6062], ["Mg", 0.7592, 0.1565, 0.7909], ["O", 0.3105, 0.4441, 0.5305], ["O", 0.4915, 0.3178, 0.9531], ["Nd", 0.2876, 0.615, 0.6748], ["O", 0.9726, 0.9909, 0.461], ["O", 0.0503, 0.3255, 0.9428], ["O", 0.399, 0.6863, 0.5393], ["O", 0.5834, 0.911, 0.9218], ["O", 0.8571, 0.7351, 0.468], ["Mg", 0.632, 0.359, 0.6127], ["O", 0.3215, 0.1359, 0.9109], ["O", 0.015, 0.1804, 0.5091], ["N", 0.0068, 0.7589, 0.5415], ["N", 0.1177, 0.1018, 0.9612], ["Nd", 0.4824, 0.5169, 0.9492], ["Mg", 0.0239, 0.6903, 0.9255], ["N", 0.5272, 0.2831, 0.5103], ["N", 0.5198, 0.5242, 0.4778], ["O", 0.905, 0.0013, 0.8955], ["O", 0.3111, 0.4426, 0.6925], ["O", 0.0989, 0.1933, 0.7337], ["O", 0.428, 0.4128, 0.8335], ["Nd", 0.6743, 0.3908, 0.5189], ["Nd", 0.7258, 0.0614, 0.9076], ["Mg", 0.161, 0.2277, 0.9115], ["Nd", 0.4102, 0.52, 0.5754], ["O", 0.7114, 0.2873, 0.5716], ["O", 0.8279, 0.5574, 0.5296], ["O", 0.7645, 0.4434, 0.9573], ["O", 0.9156, 0.7616, 0.9599], ["Mg", 0.4177, 0.387, 0.492], ["O", 0.5653, 0.1671, 0.8935], ["Mg", 0.1979, 0.091, 0.7051], ["Nd", 0.4557, 0.195, 0.5636], ["Nd", 0.8496, 0.4273, 0.7651], ["O", 0.1038, 0.6171, 0.6766], ["N", 0.8744, 0.4066, 0.4557], ["Mg", 0.0951, 0.0784, 0.4777], ["Nd", 0.0801, 0.819, 0.6874], ["N", 0.6238, 0.6285, 0.9816], ["O", 0.2306, 0.7195, 0.4712], ["O", 0.2428, 0.9562, 0.6782], ["O", 0.4142, 0.1646, 0.8284], ["Nd", 0.4291, 0.9477, 0.6466], ["Nd", 0.9745, 0.9468, 0.9486], ["Mg", 0.1774, 0.9478, 0.6224], ["Nd", 0.7567, 0.0937, 0.5735], ["N", 0.0352, 0.848, 0.625], ["Nd", 0.9374, 0.116, 0.8477], ["O", 0.0685, 0.543, 0.8231], ["O", 0.459, 0.2549, 0.7223], ["Nd", 0.7899, 0.8016, 0.5256], ["Nd", 0.1231, 0.6432, 0.7662], ["O", 0.7418, 0.1186, 0.8445], ["O", 0.8692, 0.4503, 0.8885], ["O", 0.5333, 0.8584, 0.6054], ["O", 0.7967, 0.2807, 0.7289], ["Nd", 0.4998, 0.7974, 0.8767], ["Mg", 0.7347, 0.5249, 0.9105], ["Mg", 0.6415, 0.2892, 0.9321], ["N", 0.6207, 0.1364, 0.9723], ["O", 0.5986, 0.0699, 0.5423], ["Mg", 0.079, 0.5195, 0.6336], ["O", 0.6093, 0.2125, 0.7905], ["O", 0.7721, 0.8109, 0.7955], ["N", 0.5801, 0.009, 0.6906], ["O", 0.2393, 0.1226, 0.4658], ["Mg", 0.4158, 0.8229, 0.5712], ["O", 0.7745, 0.7334, 0.5862], ["O", 0.5407, 0.964, 0.8382], ["O", 0.8219, 0.5147, 0.7037]]}, "definitions": "The barrier for holes is the channel's valence edge less the insulator's, and that for electrons is the insulator's conduction edge less the channel's. By our own rule, the glass's valence edge passes over one filled level for every 20 anions, which in oxides usually puts it 0.2 to 0.7 eV under the highest, and with nitrogen can put it further. Its conduction edge passes over up to as many empty levels that are spread over fewer than ten atoms.", "run_times": ["r²SCAN and HSE06 on the channel's crystal in our DFT code (8 atoms): 64 s on 16 vCPUs (AMD EPYC).", "melt, quench and vibrations of the glass with PET-MAD, 6 runs (111 atoms): 1,107 to 4,014 s each on 4 vCPUs (AMD EPYC, Intel Xeon).", "r²SCAN relaxation of the glass in our DFT code, 6 runs (111 atoms): 157 to 807 s each on 16 vCPUs (AMD EPYC, Intel Xeon).", "levels of the glass in our DFT code, once with HSE06 and twice with dielectric-dependent PBE0, 6 runs (111 atoms): 294 to 798 s each on 16 vCPUs (AMD EPYC, Intel Xeon).", "melt and quench of the insulator on the channel with PET-MAD, 10 runs (265 atoms): 499 to 1,721 s each on 16 vCPUs (AMD EPYC, Intel Xeon).", "r²SCAN relaxation of the stack in our DFT code, 10 runs (265 atoms): 516 to 1,469 s each on 16 vCPUs (AMD EPYC, Intel Xeon)."]}